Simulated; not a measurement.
{"formula": "Sc2(CN2)3", "space_group": "R-3c", "property": "point defect", "of": {"defect": "Zr on Sc's site"}, "method": {"name": "HSE06 supercell at one k-point, with the atoms held where r²SCAN left them after a search in PBEsol, and corrected for its size", "program": "VASP 6.6.1, with our DFT code for the band gap and the permittivities, and pydefect 0.10.1 for the correction"}, "notes": ["Charges from +1 to −3 were calculated, in a supercell of 66 atoms whose images lie 10.2 Å apart. There, at one mean-value k-point, away from Γ, VASP relaxed 21 defect structures with PBEsol, and then, with r²SCAN, the best at each charge that the defect held. A relaxation stops, often at its first step in the second functional, once it is predicted to gain under 4 meV more in the first or 8 meV in the second, and that gain is counted. One that runs out of steps may have up to 50 meV left. The size correction (after Kumagai and Oba) uses a static permittivity of 7.6 to 18.4 by axis.", "VASP then ran HSE06 on five of the defect's structures and on the perfect cell, with the atoms held. Those are the states that were stable in r²SCAN or might become so, with any other spin that lay lowest in PBEsol but that neither of the two could hold, and the hybrid hasn't tested any other charge. The valence-band top is the perfect cell's highest level, moved by r²SCAN's step from its k-point to the true top, and the gap of 4.7 eV is HSE06's by our DFT code.", "Each charge's spin was chosen at a k-point that splits degenerate levels, and in PBEsol unless another came close there, so a higher one may be the true one. Only the nearest neighbours are listed, so longer bonds may be left out.", "The remaining notes are on the crystal's structure and ground state.", "The gap in r²SCAN is typically 20 to 30% too narrow, by our tests."], "caution": "Some of these results are doubtful; see the notes after them.", "structure": {"cell": {"a": 5.958, "c": 28.96}, "sites": [["Sc", "12c", 0, 0, 0.1649], ["C", "18e", 0.3026, 0, 0.25], ["N", "36f", 0.0011, 0.4021, 0.957]], "relaxed_in": "r²SCAN", "starting_structure": "a calculated one from the Materials Project"}, "values": {"host_band_gap_eV": 4.67, "stable_charges": [1, -1, -2], "further_charges_may_be_stable": true, "transition_levels": [{"charges": "+1/-1", "above_valence_band_eV": 3.8, "below_conduction_band_eV": 0.86}, {"charges": "-1/-2", "above_valence_band_eV": 4.5, "below_conduction_band_eV": 0.16}]}, "ground_state": {"method": "r²SCAN", "program": "our DFT code", "energy_above_hull_meV_per_atom": 0, "magnetic_order": "none"}, "notes_on_the_results": {"notes": ["As the Fermi level rises through the gap, the defect's charge goes from +1 to −1, then −2. (+1/−1) lies 3.80 eV above the valence-band top and 0.86 eV below the conduction-band bottom. It takes more than one electron at once, but there the charge 0 lies 0.08 eV higher, so near that a negative U isn't shown. (−1/−2) lies 4.50 eV above the valence-band top and 0.16 eV below the conduction-band bottom.", "Counting from the valence-band top, the study from r²SCAN's energies, in the same gap, has (+1/−1) at 3.66 eV; (−1/−2) at 4.28 eV.", "At a charge of +1, it has 6 N at 2.16 to 2.21 Å, where Sc had 6 N at 2.18 to 2.23 Å. At a charge of −1, it has 6 N at 2.16 to 2.43 Å and 1 C at 2.27 Å, where Sc had 6 N at 2.18 to 2.23 Å, and lies 0.4 Å off the site. At a charge of −2, with one unpaired electron and 50% of the atoms' spin on one Zr, it has 6 N at 2.17 to 2.49 Å and 1 C at 2.24 Å, where Sc had 6 N at 2.18 to 2.23 Å, and lies 0.4 Å off the site.", "Where Zr has a partly filled d or f shell, its levels are less sure, since its structures and spins come from semilocal functionals, and a hybrid too can misplace such a shell. That near the conduction-band bottom, and at so high a charge, (−1/−2) may not lie in the gap at all, given the error of the correction for the cell's size.", "HSE06 often makes so wide a gap too narrow, by a few tenths of an eV or, in the widest, by over 2 eV, so levels may lie further from one edge or both than is given, and one just inside the true gap may be missed."], "on_the_method": {"known_error": "Twenty donors' levels were 0.13 eV from measured ones on average, but the eight deeper than 0.1 eV were 0.3 off and the worst 1.2."}}, "run_times": {"this_property": ["Our DFT code, r²SCAN single point (22 atoms, 32 k-points): 6 s on 4 vCPUs (AMD EPYC 9R45).", "Our DFT code, HSE06 single point with band energies (22 atoms, 25 k-points, bands at 6 k-points): 93 s on 16 vCPUs (AMD EPYC).", "Our DFT code, r²SCAN single point with band energies (22 atoms, 64 k-points, bands at 4 k-points): 9 s on 4 vCPUs (AMD EPYC).", "Our DFT code, r²SCAN DFPT Γ-point phonons, permittivity and Born charges with their ground state (22 atoms, 32 k-points, further k-points of its own for the field's response): 82 s on 4 vCPUs (Intel Xeon 6975P-C).", "pydefect, finite-size charge corrections, 26 runs: 2 to 4 s each on 4 vCPUs (AMD EPYC), summing to 72 s.", "Its runs, timed or not, include those on the perfect crystal, and the semilocal search for the defect's structures."]}}